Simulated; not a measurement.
{"formula": "Ta6W5Ir", "space_group": "Immm", "property": "relaxed structure and formation energy", "method": {"name": "r²SCAN", "program": "dft", "known_error": "On alloys and other crystals with few anions or none in our tests, it missed measured formation enthalpies by 0.05 eV per atom and volumes by 1.5% on average. Its competing phases and elements may have used any of our builds. Put on one zero, their energies agreed within 0.13 meV per atom in nine of ten, but about one magnetic run in fifty ended in another state."}, "notes": ["A learned potential took the relaxation's first steps, and DFT finished it. No distortion of lower symmetry was looked for, except any that an order of spins or orbitals brings, so the crystal may be unstable against one.", "The values with spin–orbit coupling rest on a further run, with no atom moved. All the others leave it out.", "The hull is built from a list of measured and predicted phases of these elements, in the same method. Most of those were relaxed by a learned potential and then loosely by DFT, which in a few left the potential's cell as it was.", "In our tests the cohesive energies of 22 transition metals missed by 0.4 eV per atom on average, and a compound carries its elements' errors in proportion.", "The states at the Fermi level are averaged over about 0.1 eV.", "A label such as Ta1 counts that element's sites, in the structure's order.", "The formation energy is relative to bcc Ta, bcc W and fcc Ir.", "Our list of phases has no other structure of this formula, so none was compared."], "values": {"formation_energy_eV_per_atom": -0.242, "energy_above_hull_meV_per_atom": 18, "cohesive_energy_eV_per_atom": 8.13, "band_gap_eV": 0.0, "states_at_fermi_level_per_eV_per_atom": 0.43, "unenhanced_sommerfeld_coefficient_mJ_per_K2_per_mol_of_atoms": 1.01, "density_g_per_cm3": 18.26, "volume_Å3_per_atom": 16.65, "magnetic_order": "none", "formation_energy_with_spin_orbit_eV_per_atom": -0.245, "band_gap_with_spin_orbit_eV": 0.0, "states_at_fermi_level_with_spin_orbit_per_eV_per_atom": 0.42, "dimensions_of_bonding": 3, "is_polar": false, "nearest_neighbours_Å": {"Ta–W": 2.77, "Ta–Ir": 2.79}, "neighbours": {"Ta1": "6 W (2 at 2.77 and 4 at 2.78 Å), 2 Ir at 2.79 Å and 6 Ta (1 at 3.19, 4 at 3.22 and 1 at 3.24 Å)", "Ta2": "7 W (2 at 2.78 and 5 at 2.79 Å), 1 Ir at 2.79 Å and 6 Ta at 3.20 to 3.23 Å", "W1": "8 Ta (4 at 2.78 and 4 at 2.79 Å), 2 Ir at 3.22 Å and 4 W at 3.22 Å", "W2": "8 Ta (2 at 2.77, 4 at 2.78 and 2 at 2.79 Å) and 6 W (4 at 3.22 and 2 at 3.23 Å)", "W3": "8 Ta (2 at 2.78 and 6 at 2.79 Å), 2 Ir at 3.21 Å and 4 W (2 at 3.22 and 2 at 3.23 Å)", "Ir": "8 Ta at 2.79 Å and 6 W (4 at 3.21 and 2 at 3.22 Å)"}, "lowest_mixture_of_other_formulas": [{"formula": "Ta2W3", "space_group": "I4/mmm", "share_of_atoms": 0.417, "formation_energy_eV_per_atom": -0.117, "structure_is_from": "our own calculations"}, {"formula": "Ta3Ir", "space_group": "Pm-3n", "share_of_atoms": 0.333, "formation_energy_eV_per_atom": -0.542, "structure_is_by_analogy": true}, {"formula": "TaW2", "space_group": "I4/mmm", "share_of_atoms": 0.25, "formation_energy_eV_per_atom": -0.119, "structure_is_from": "OQMD"}], "energy_above_that_mixture_meV_per_atom": 18}, "structure": {"cell": {"a": 4.555, "b": 6.431, "c": 13.642}, "sites": [["Ta", "4g", 0, 0.2482, 0], ["Ta", "8l", 0, 0.251, 0.3329], ["W", "2b", 0, 0.5, 0.5], ["W", "4i", 0, 0, 0.1664], ["W", "4j", 0.5, 0, 0.3343], ["Ir", "2c", 0.5, 0.5, 0]], "relaxed_in": "r²SCAN", "before_relaxation": {"source": "a calculated one from the Alexandria database", "space_group": "Immm", "cell": {"a": 4.577, "b": 6.461, "c": 13.712}, "sites": [["Ta", "4g", 0, 0.248, 0], ["Ta", "8l", 0, 0.2511, 0.3328], ["W", "2b", 0, 0.5, 0.5], ["W", "4i", 0, 0, 0.1667], ["W", "4j", 0.5, 0, 0.3343], ["Ir", "2c", 0.5, 0.5, 0]]}}, "notes_on_the_results": {"notes": ["The relaxed crystal is itself among the listed phases, one from Alexandria.", "No lower state came from starting with parallel spins."]}, "run_times": {"relaxation_and_ground_state": ["The learned potential PET-MAD, first guess at the structure, which DFT may not use (12 atoms): 19 s on 4 vCPUs (AMD EPYC).", "r²SCAN single point, 5 runs (12 atoms): from 8 s (160 k-points, light settings) to 40 s (480 k-points) on 4 vCPUs, summing to 1.7 min.", "r²SCAN relaxation, 2 runs (12 atoms, 4 steps): 30 s (192 k-points) and 91 s (480 k-points) on 4 vCPUs (Intel Xeon).", "r²SCAN single point with band energies (12 atoms, 240 k-points, bands at 193 k-points): 14 s on 16 vCPUs (AMD EPYC).", "r²SCAN single point with density of states (12 atoms, 135 k-points, 1,080-point k-mesh for the density of states): 7 s on 16 vCPUs (AMD EPYC).", "r²SCAN+SOC single point with density of states (12 atoms, 135 k-points, 1,080-point k-mesh for the density of states): 33 s on 16 vCPUs (AMD EPYC).", "Together these used 31 vCPU-minutes."]}}